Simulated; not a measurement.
{"property": "capture of carriers at a defect's level", "host": "wurtzite GaN", "formula": "GaN", "space_group": "P6_3mc", "defect": "B on a site of Ga next to Sc on a site of Ga", "symbol": "B_Ga–Sc_Ga", "level": "(+1/0)", "series": ["Capture at the levels of B_Ga–Sc_Ga in wurtzite GaN", "Capture at the (+1/0) level of B_Ga in wurtzite GaN, alone and with a neighbouring defect", "Capture at the (+1/0) level of Sc_Ga in wurtzite GaN, alone and with a neighbouring defect"], "method": "Every value is calculated by DFT, and not measured, in our plane-wave PAW DFT code. Each is under its method's name: the screened hybrid HSE06; DD-r²SCAN, which is r²SCAN with a share of 1/ε∞ = 0.184 of unscreened exact exchange; the middle-range hybrid HISS; or plain r²SCAN, whose gap is too narrow. The cell has 156 sites, on r²SCAN's lattice, with one mean-value k-point and smooth cutoffs centred on 480 eV (HSE06 and HISS) and 510 eV (DD-r²SCAN and r²SCAN). Each charge's start came from a search of many sites, shapes and spins in r²SCAN and HSE06, on an earlier build. HSE06 relaxed those starts. To find two states that a downhill path joins, one charge's structure is then given the other charge and relaxed. Each method relaxed both states at those spins, and followed each along the line through the minima, with closed shells kept unpolarised. Lower electronic states were searched for at both minima's structures, and not at the other points. The points take a looser SCF tolerance than the default, which moved a test's energy by under 0.2 meV. Where the carrier leaves its orbital on the defect, the difference of the two curves is extended as a straight line. Levels have Kumagai and Oba's correction (Phys. Rev. B 89, 195205), and count from that method's own band edges. The ions beyond the cell are added, as a second vibration that a point charge displaces, to the relaxation energies, Huang–Rhys factors, light, barriers and cross-sections. Cross-sections follow Alkauskas, Yan and Van de Walle (Phys. Rev. B 90, 075202), on each method's anharmonic curves. All take HSE06's electron–phonon coupling with the bands within 26 meV of the edge, uncorrected for the cell's charge, and a point charge's Sommerfeld factor at HSE06's harmonic mean mass. That analysis is by our own code. There is no spin–orbit coupling, dispersion term, vibrational entropy or narrowing of the gap by vibrations.", "lab_check": {"result": "This kind missed most of the marks that were set before it was compared with measurements. Only its levels passed. The figures are HSE06's, mostly for Si, Ge and GaN, and no gate oxide or silicon nitride was checked.", "levels": "Passed in HSE06 and DD-r²SCAN, and missed in the other two. 55 of 57 were found, and missed by 0.13 eV on average (10% of the gap), and by up to 0.67. DD-r²SCAN's missed by 0.13, HISS's by 0.18 and r²SCAN's by 0.28. Differences within a host missed by 0.14 eV, which is 90% of their mean size, though those over 0.2 eV had the right sign in 93% of pairs. The only three in oxides (Ga₂O₃ and ZnO) were all about 0.4 eV too shallow (34 to 71% of their depth). HSE06's gaps of GaN and AlN are 8% too narrow, and the other hybrids' 5 to 16% too wide. Oxides' gaps may be further off.", "relaxation_energies": "Missed. 20 were too large by 0.17 eV on average (53% of the measured mean), as an offset and not a factor, and the other hybrids' were larger still. In GaN about 0.07 eV of that comes from how the measured ones are defined. Changes within a host were good to 28%, and those over 0.1 eV had the right sign in 96% of pairs. Ten phonon energies were 37% too low, largely as they leave out the ions beyond the cell.", "light": "Missed. All 16 energies were too low, by 0.45 eV on average (17%; DD-r²SCAN's missed by 12% and HISS's by 11%) and by up to 1.3 in ZnO, though changes over 0.2 eV within a host all had the right sign. Ten widths in GaN were within 11% on average, but their order was unreliable.", "cross_sections": "Missed badly. 30 of 44 got a value. The 16 that release under three times their relaxation energy were off by a median factor of 10, and by up to 10⁵. The other 14 were off by a median factor of about 6,000, and by up to 10¹⁰ or more, nearly all too low, as were all 7 at attractive centres.", "barriers": "Missed. The cross-sections' own had a value for only 11, which missed by 0.02 eV on average, or as much as their size. Of the 16 classical barriers on the curves, 8 were under 0.1 eV, and the rest were 0.12 to 2.3 eV. So a high barrier or a small cross-section here doesn't show that the real capture is slow."}, "known_error": "A random sample, of 69 levels of 25 defects, was repeated in HSE06 in a cell about twice as large, at one k-point. In gaps over 2 eV the levels moved by 0.3% of the gap on average, the relaxation energies by 1.5% of their mean and the barriers by 5% of theirs. In narrower gaps those were 1.3%, 7% and 27%, the last mostly in a few cases. Cross-sections typically moved under twofold, but at worst by over 10⁵ (in Ge). By the later, fuller set of those repeats, about one in nine distances between the minima, and one in seven Huang–Rhys factors, moved by 10% or more. Searching 26 crossings in all coordinates changed their barriers by about 20% of their mean, and lowered 5 by over 0.1 eV. In a small cell, VASP's HSE06 repeated 172 sums of the two relaxation energies to 0.3% of their mean in the wider gaps, and to 0.5% in the narrower. In one more it ended in another electronic state, and was 55% higher. A barrier that rests on an extended curve is rough. Searching 61 defects again, with three times the random moves, found a lower state at 7 of their 183 stable charges (4%).", "definitions": "Q is the mass-weighted distance along the straight line from the higher charge's minimum (x = 0) to the lower's (x = 1). A charge's relaxation energy is its energy at the other's structure above its own minimum. Its phonon energy is from the cell's curvature along Q about that minimum, and its Huang–Rhys factor counts the phonons in its relaxation. A barrier on the curves is the least classical energy at which the two states meet, with the carrier at its band's edge. Tunnelling or a crossing off the line can make a real activation energy far lower, and a repulsive centre's field adds to it. Marcus's is (released − λ)²/4λ, for the mean relaxation energy λ, where the two are within twofold. A capture is inverted if it releases more than the final charge's relaxation energy. Light's energies are vertical ones, between the level and that band's edge. They're given where they lie in the gap and both charges keep the carrier on the defect, and don't show that it glows. A width is at half height, for a Gaussian. It takes one vibration along the line for all those in the cell, and so is narrower than they would give wherever soft and stiff ones both take part. A cross-section is for direct capture by many phonons alone, into one final structure, and is the coefficient over √(3kT/m), with the density-of-states mass. It leaves out capture through excited or hydrogen-like states, other vibrations, Auger capture and light, so a real one can be far larger. The carrier is taken to be in its band, though many oxides trap holes by themselves. A host's atom between the sites, with an empty site beside it, has sometimes just swung aside by about 1 Å, with its bonds whole. A small v is a vacancy.", "notes_with_values_in_HSE06_unless_they_name_another_method": ["Some of these results are doubtful; see the notes after them."], "band_gap_eV": {"HSE06": 3.21, "DD-r²SCAN": 3.69, "HISS": 4.06, "r²SCAN": 2.36}, "level_above_valence_band_eV": {"HSE06": 0.39, "DD-r²SCAN": 0.79, "HISS": 0.99, "r²SCAN": -0.07}, "distance_between_the_minima_u½Å": {"HSE06": 4.07, "DD-r²SCAN": 4.05, "HISS": 4.16, "r²SCAN": 3.88}, "longest_move_of_an_atom_Å": {"HSE06": 0.58, "DD-r²SCAN": 0.58, "HISS": 0.59, "r²SCAN": 0.56}, "part_of_each_relaxation_energy_from_ions_beyond_the_cell_eV": 0.14, "states": [{"charge": 1, "net_spin_μB": 1, "structure_in_HSE06": "One B lies 0.60 Å from a 4-fold site of Ga, with 3 N at 1.49 to 1.53 Å. One Sc lies on a 4-fold site of Ga, with 4 N at 2.04 to 2.16 Å. Those two atoms are 3.26 Å apart.", "relaxation_is_a_rough_one_from_an_extended_curve_in": "HSE06, DD-r²SCAN, HISS and r²SCAN", "relaxation_energy_eV": {"HSE06": 1.43, "DD-r²SCAN": 1.74, "HISS": 2.2, "r²SCAN": 1.1}, "phonon_energy_meV": {"HSE06": 37, "DD-r²SCAN": 38, "HISS": 39, "r²SCAN": 35}, "Huang_Rhys_factor": {"HSE06": 37.0, "DD-r²SCAN": 44.0, "HISS": 54.0, "r²SCAN": 29.0}}, {"charge": 0, "net_spin_μB": 0, "structure_in_HSE06": "One B lies on a 4-fold site of Ga, with 4 N at 1.62 to 1.73 Å. One Sc lies on a 4-fold site of Ga, with 4 N at 2.05 to 2.10 Å. Those two atoms are 3.08 Å apart.", "relaxation_energy_eV": {"HSE06": 1.02, "DD-r²SCAN": 0.94, "HISS": 0.96, "r²SCAN": 0.88}, "phonon_energy_meV": {"HSE06": 47, "DD-r²SCAN": 44, "HISS": 45, "r²SCAN": 44}, "Huang_Rhys_factor": {"HSE06": 20.0, "DD-r²SCAN": 20.0, "HISS": 20.0, "r²SCAN": 18.0}}], "electron_capture": {"reaction": "B_Ga–Sc_Ga(+1) + e⁻ → B_Ga–Sc_Ga(0)", "centre": "attractive", "energy_released_eV": {"HSE06": 2.82, "DD-r²SCAN": 2.9, "HISS": 3.07, "r²SCAN": 2.43}, "barrier_on_the_curves_eV": {"HSE06": "over 2.5", "DD-r²SCAN": "over 2.5", "HISS": "over 2.5"}, "Marcus's_barrier_eV": {"HSE06": 0.52, "DD-r²SCAN": 0.45, "r²SCAN": 0.52}, "emitted_light_eV": {"HSE06": 1.8, "DD-r²SCAN": 1.95, "HISS": 2.11, "r²SCAN": 1.55}, "its_width_at_0_K_eV": {"HSE06": 0.35, "DD-r²SCAN": 0.35, "HISS": 0.35, "r²SCAN": 0.34}, "doubts_on_the_cross_section": "The coupling along the line is very weak, as it is where symmetry forbids it, so other vibrations, or a band just past the edge, may carry the capture. An attractive centre often captures much faster through its hydrogen-like states.", "direct_multiphonon_cross_section_at_300_K_cm²": {"HSE06": "under 1e-24", "DD-r²SCAN": "under 1e-24", "HISS": "under 1e-24", "r²SCAN": "under 1e-24"}, "in_HSE06": {"coupling_eV_per_u½Å": 0.001, "coupling_taken_at": "B_Ga–Sc_Ga(+1)", "Sommerfeld_factor_at_300_K": 7.4}}, "hole_capture": {"reaction": "B_Ga–Sc_Ga(0) + h⁺ → B_Ga–Sc_Ga(+1)", "centre": "neutral", "energy_released_eV": {"HSE06": 0.39, "DD-r²SCAN": 0.79, "HISS": 0.99, "r²SCAN": -0.07}, "barrier_rests_on_an_extended_curve_in": "DD-r²SCAN and HISS", "Marcus's_barrier_eV": {"HSE06": 0.14, "DD-r²SCAN": 0.06, "r²SCAN": 0.28}, "absorbed_light_that_frees_the_carrier_eV": {"HSE06": 1.41, "DD-r²SCAN": 1.74, "HISS": 1.95, "r²SCAN": 0.81}, "direct_multiphonon_cross_section_at_300_K_cm²": {"HSE06": 3.3e-19, "DD-r²SCAN": 3.4e-17, "HISS": 1.9e-17, "r²SCAN": 8.5e-21}, "its_range_among_the_hybrids_in_decades": 2.0, "in_HSE06": {"coupling_eV_per_u½Å": 0.031, "coupling_taken_at": "B_Ga–Sc_Ga(+1)", "Sommerfeld_factor_at_300_K": 1.0, "coefficient_at_300_K_cm³_per_s": 3.3e-12, "cross_section_cm²": {"150 K": 6e-23, "450 K": 7.7e-18}, "its_activation_energy_near_300_K_eV": 0.24}}, "agreement_between_methods": {"the_level_lies": {"in the gap's lower half": "HSE06, DD-r²SCAN and HISS", "outside the gap": "r²SCAN"}, "the_lower_barrier_on_the_curves_is": {"the hole's": "HSE06, DD-r²SCAN, HISS and r²SCAN"}, "the_electron's_capture_is": {"inverted": "HSE06, DD-r²SCAN, HISS and r²SCAN"}, "the_hole's_capture_is": {"not inverted": "HSE06, DD-r²SCAN, HISS and r²SCAN"}, "range_of_λ_among_the_hybrids_as_percent_of_its_mean": 26}, "atoms_in_HSE06": {"orbital_that_takes_the_carrier": "By Löwdin's projections at x = 0.4 and one k-point, which can make like atoms differ, it has 59% on N7 (mostly p), and 5% on the half of the atoms that is furthest from the defect.", "bonds_and_near_distances_that_change_most_Å_from_+1_to_0": ["N7–B1 2.824 → 1.730", "N7–Sc1 3.171 → 2.990", "N1–B1 1.489 → 1.616", "N3–B1 1.525 → 1.648", "N2–B1 1.525 → 1.647", "Ga1–N7 1.946 → 2.012"], "columns": "atom | place at x = 0, in Å from the defect's middle | move to x = 1, in Å | moments at x = 0 and 1, in μB | Bader charges likewise", "nearest_atoms": ["B1 | 0.00 1.16 -1.15 | 0.00 -0.50 -0.14 | 0.01 0.00 | 2.23 2.18", "Sc1 | 0.00 -1.16 1.15 | 0.00 -0.04 0.02 | 0.00 0.00 | 1.97 1.95", "N1 | 0.00 0.83 0.30 | 0.00 -0.11 0.03 | 0.02 0.00 | -1.94 -1.86", "N2 | 1.33 1.46 -1.83 | 0.03 -0.07 -0.03 | 0.01 0.00 | -1.87 -1.79", "N3 | -1.33 1.46 -1.83 | -0.03 -0.07 -0.03 | 0.01 0.00 | -1.87 -1.79", "N4 | -1.67 -2.22 0.63 | -0.01 -0.01 0.00 | 0.00 0.00 | -1.73 -1.74", "N5 | 1.67 -2.22 0.63 | 0.01 -0.01 0.00 | 0.00 0.00 | -1.73 -1.74", "N6 | 0.00 -1.24 3.24 | 0.00 -0.01 0.03 | 0.00 0.00 | -1.73 -1.74", "N7 | 0.00 -1.54 -2.00 | 0.00 0.55 0.19 | 0.73 0.00 | -1.24 -1.76", "Ga1 | 1.67 -2.24 -1.30 | -0.08 0.12 -0.01 | 0.02 0.00 | 1.69 1.66", "Ga2 | 0.00 -1.28 -3.94 | 0.00 0.08 0.13 | 0.02 0.00 | 1.70 1.67"]}, "curves_in_HSE06": {"columns": "x | Q in u½Å | the cell's energy in eV above its own minimum, of B_Ga–Sc_Ga(+1) | of B_Ga–Sc_Ga(0). Brackets mark a point that the curve leaves out, as one charge's electrons are changing their state there or before it, and a dash one that wasn't obtained.", "points": ["-0.96 | -3.90 | 2.598 | 4.346", "-0.70 | -2.87 | 1.400 | 3.018", "-0.46 | -1.89 | 0.604 | 2.043", "-0.24 | -0.97 | 0.156 | 1.364", "0.00 | 0.00 | 0.000 | 0.874", "0.20 | 0.81 | 0.102 | 0.602", "0.40 | 1.63 | 0.374 | 0.410", "0.80 | 3.26 | (0.688) | 0.093", "1.00 | 4.07 | (0.599) | 0.000", "1.28 | 5.20 | (1.162) | 0.573", "1.40 | 5.69 | (2.214) | 1.634", "1.46 | 5.96 | (3.245) | 2.672"]}, "host_crystal": {"primitive_cell_Å": ["3.1839 0.0000 0.0000", "-1.5920 2.7574 0.0000", "0.0000 0.0000 5.1846"], "supercell_matrix": [[3, -1, 1], [-2, -3, 2], [1, -2, -2]], "nearest_image_Å": 12.6, "means_over_directions_in_r²SCAN": {"optical_permittivity": 5.43, "static_permittivity": 9.95, "mean_longitudinal_optical_phonon_meV": 91}, "masses_of_one_band_and_valley_in_HSE06": {"electron": {"density_of_states": 0.2, "harmonic_mean": 0.2}, "hole": {"density_of_states": 1.4, "harmonic_mean": 0.51}}}, "notes_on_the_results": {"notes_with_values_in_HSE06_unless_they_name_another_method": ["In HSE06, DD-r²SCAN and HISS the bound on the electron's barrier holds only on this straight line. Two parabolas with the mean relaxation energy would cross at under half that height, so a bent path may be far lower.", "In r²SCAN the level lies outside the gap, so one of the two charges would give up its carrier to a band."]}, "run_times": ["HSE06 relaxation and search for lower electronic states in our DFT code, 3 runs (156 atoms): 20 to 28 s each on one H100.", "HSE06 in our DFT code: both charges' relaxations, the points of both curves, and the searches for lower electronic states (156 atoms): 180 s on one H100.", "HSE06 relaxation of the perfect supercell, and band edges in the primitive cell, in our DFT code (156 atoms): 19 s on one H200.", "HSE06 electron–phonon couplings with the band edges in our DFT code (156 atoms): 89 s on one H100.", "DD-r²SCAN in our DFT code: both charges' relaxations, the points of both curves, and the searches for lower electronic states (156 atoms): 224 s on one H100.", "DD-r²SCAN relaxation of the perfect supercell, and band edges in the primitive cell, in our DFT code (156 atoms): 17 s on one H200.", "HISS in our DFT code: both charges' relaxations, the points of both curves, and the searches for lower electronic states (156 atoms): 242 s on one H100.", "HISS relaxation of the perfect supercell, and band edges in the primitive cell, in our DFT code (156 atoms): 28 s on one H200.", "r²SCAN in our DFT code: both charges' relaxations, the points of both curves, and the searches for lower electronic states (156 atoms): 829 s on 32 vCPUs (AMD EPYC 9755).", "r²SCAN relaxation of the perfect supercell, and band edges in the primitive cell, in our DFT code (156 atoms): 12 s on one H200."]}